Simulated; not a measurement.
{"formula": "Sc3AuGa2", "space_group": "P4/mmm", "property": "Bader charges", "method": {"name": "r²SCAN, with Bader's analysis of the density", "program": "our DFT code", "known_error": "In our tests on over 100 crystals, our DFT code's and VASP's mean charges of an element differed by 0.01 e in the median, and by about 0.3 e at most, in perchlorates, where our DFT code's match a calculation with all the electrons."}, "notes": ["Sites are numbered by element in the order of the structure's list, and are given only where an element's atoms differ by 0.05 e or more.", "A Bader charge is not an oxidation state: in a salt it's usually smaller, and in an alloy it also counts how the atoms share the space.", "Our own script averages the atoms' charges, and gives any maximum of the density on a bond between two like atoms of a non-metal or metalloid to those atoms.", "Electrons between the atoms, as in an electride, count as an atom's unless the density has a maximum there.", "The values leave out spin–orbit coupling."], "structure": {"cell": {"a": 3.389, "c": 9.904}, "sites": [["Sc", "1a", 0, 0, 0], ["Sc", "2g", 0, 0, 0.3314], ["Au", "1d", 0.5, 0.5, 0.5], ["Ga", "2h", 0.5, 0.5, 0.1643]], "relaxed_in": "r²SCAN", "starting_structure": "a calculated one from the Alexandria database"}, "values": {"mean_charges_e": {"Sc": 1.49, "Au": -1.74, "Ga": -1.36}, "charges_of_unlike_sites_e": {"Sc1": 1.39, "Sc2": 1.54}, "mean_basin_volumes_Å3": {"Sc": 11.8, "Au": 28.1, "Ga": 25.2}}, "ground_state": {"method": "r²SCAN", "program": "our DFT code", "energy_above_hull_meV_per_atom": 36, "magnetic_order": "none"}, "run_times": {"this_property": ["Our DFT code, r²SCAN single point with Bader charges (6 atoms, 768 k-points): 16 s on 4 vCPUs (AMD EPYC)."]}}